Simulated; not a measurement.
{"formula": "MgInUCl6", "space_group": "P-31c", "property": "band gap", "method": {"name": "HSE06, without phonons or spin–orbit coupling", "program": "dft", "known_error": "We have no test on such magnets, and in our tests on four magnetic dioxides of actinides HSE06 missed the measured gap by 0.3 eV on average."}, "notes": ["The least direct gap is taken within one spin.", "Spin–orbit coupling, which is left out, splits the 5f bands of uranium, and may change this gap markedly.", "The remaining notes are on the crystal's structure and ground state.", "The ground state's moments on uranium are the spins alone, without the orbital moments that spin–orbit coupling brings. The real moments on uranium, and their order, may be quite different, or they may vanish.", "r²SCAN+U can choose the wrong magnetic order, or give one to a crystal that really has none."], "caution": "The crystal's structure or ground state is in some doubt; see the notes after the results.", "structure": {"cell": {"a": 6.941, "c": 13.519}, "sites": [["Mg", "2c", "1/3", "2/3", 0.25], ["In", "2b", 0, 0, 0], ["U", "2d", "2/3", "1/3", 0.25], ["Cl", "12i", 0.0276, 0.3836, 0.1407]], "relaxed_in": "r²SCAN+U (U = 1 eV on uranium)", "starting_structure": "a calculated one from the Alexandria database"}, "values": {"band_gap_eV": 3.05, "gap_type": "indirect, but nearly direct", "valence_top_at": "M", "conduction_bottom_at": "Γ", "least_direct_gap_eV": 3.07, "least_direct_gap_at": "Γ", "band_gap_with_spin_orbit_eV": null, "sizes_of_the_largest_moments_within_atomic_spheres_μB": {"U": 2.72}}, "ground_state": {"method": "r²SCAN+U", "program": "dft", "energy_above_hull_meV_per_atom": 54, "band_gap_eV": 2.47, "band_gap_with_spin_orbit_eV": 2.18, "magnetic_order": "ferromagnetic", "kind_of_order_is_decided_in_this_method": false}, "notes_on_the_results": {"notes": ["Both edges belong to the majority spin.", "HSE06 with spin–orbit coupling isn't set up here for magnets. The change that the coupling makes in r²SCAN+U would leave a gap of 2.76 eV, but what it does to this partly filled shell there needn't hold in HSE06.", "The remaining notes are on the crystal's structure and ground state.", "The magnetic order is undecided, since the lowest states are too close to rank with confidence.", "The gap depends on the order: in r²SCAN+U and on the same k-points, another state, with opposed spins and no net moment, has a gap that is 0.06 eV wider."]}, "run_times": {"this_property": ["HSE06 single point with band energies (18 atoms, 18 k-points, bands at 3 k-points, spin-polarised): 5.8 min on 16 vCPUs (Intel Xeon).", "HSE06 single point with band energies (18 atoms, 18 k-points, bands at 3 k-points, spin-polarised): 3.0 min on 32 vCPUs (Intel Xeon).", "PBEsol+U single point, 8 runs (18 atoms, 12 k-points, spin-polarised): 24 s to 12 min each on 4 vCPUs (Intel Xeon), summing to 60 min.", "PBEsol+U single point (18 atoms, 12 k-points, spin-polarised): 35 s on 16 vCPUs (Intel Xeon).", "PBEsol+U search for the lowest filling of the orbitals (18 atoms, 12 k-points, spin-polarised, light settings): 14 min on 4 vCPUs (Intel Xeon).", "Together these used 8.3 vCPU-hours."]}}